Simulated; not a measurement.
{"formula": "Mn3TiS6", "space_group": "R3", "property": "magnetic moments under pressure", "method": {"name": "r²SCAN, from cells of slightly less and more volume with the shape and atoms relaxed, at 0 K", "program": "dft", "known_error": "In our tests of r²SCAN on three strongly magnetic metals, the net moment's fall with pressure was within 12% of the measured one in two of them, but three times too small in YFe₂, and in 29 crystals whose d ln m/d ln V was 1 or more, another meta-GGA found no magnetic order in half, and typically differed by a factor of two in the rest."}, "notes": ["The remaining notes are on the crystal's structure and ground state.", "Without a U, r²SCAN can turn an insulating sulfide or selenide with moments into a metal, as r²SCAN did GaV₄S₈ in our tests, though most such metals had no gap in HSE06 either.", "r²SCAN can give a metal moments that are too large, or that the real one lacks, and can choose the wrong order."], "caution": "The crystal's structure or ground state is in some doubt; see the notes after the results.", "structure": {"cell": {"a": 6.145, "c": 16.817}, "sites": [["Mn", "3a", 0, 0, 0], ["Mn", "3a", 0, 0, 0.1911], ["Mn", "3a", 0, 0, 0.495], ["Ti", "3a", 0, 0, 0.6857], ["S", "9b", -0.007, 0.3097, 0.0898], ["S", "9b", 0.015, 0.697, 0.5919]], "relaxed_in": "r²SCAN", "starting_structure": "a calculated one from the Alexandria database"}, "values": {"log_moment_slope_with_log_volume": 0.29, "hydrostatic_bulk_modulus_GPa": 84.4}, "ground_state": {"method": "r²SCAN", "program": "dft", "energy_above_hull_meV_per_atom": 61, "magnetic_order": "ferromagnetic", "kind_of_order_is_decided_in_this_method": false}, "notes_on_the_results": {"notes": ["With 2% less and more volume (steps of 0.02 in ln V), and the shape and atoms relaxed, in the same magnetic order, the pressure changes by +1.76 and −1.61 GPa, which is a bulk modulus of 84.4 GPa. Each 1% of volume changes a by 0.32% and c by 0.35%.", "The integral of the spin density's size, which is 1.38 μB per atom, changes by −0.57% when squeezed and by +0.59% when stretched, so d ln m/d ln V is 0.29. The net moment doesn't change.", "The remaining notes are on the crystal's structure and ground state.", "The magnetic order is undecided, since the lowest states are too close to rank with confidence.", "The Mn and Ti ions lie on a symmetry axis and, by a rough count from the net moment, may have their d level partly filled, and no run started from a Jahn–Teller distortion that alternates from ion to ion. So r²SCAN could have missed a gap that needs such a distortion, or an order of the orbitals or charges."]}, "run_times": {"this_property": ["r²SCAN relaxation in a fixed cell, 5 runs (10 atoms, 448 k-points, spin-polarised): from 24 s (2 steps) to 64 s (5 steps) on 16 vCPUs (AMD EPYC), summing to 3.2 min."]}}